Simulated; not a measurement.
{"formula": "Sr2FeWO6", "space_group": "P2_1/c", "property": "refractive index and optical absorption", "method": {"name": "r²SCAN+U by independent particles, moved to HSE06's gap, without excitons, local fields, phonons or spin–orbit coupling", "program": "dft", "known_error": "We have no test on magnets, and in our tests on 54 other crystals with direct gaps over 1.2 eV, it missed the refractive index measured below the gap by 3% on average."}, "notes": ["Those differ slightly, which adds to the error of any difference between the runs, and can by itself fail a check.", "In a magnet one shift for all transitions is crude, and those within an ion's own shell, which colour many such crystals, are missing. If p, d or f levels of W form a band edge, spin–orbit coupling mixes them, which can brighten a weak or forbidden transition, though not one that parity forbids, and can shrink the spread between polarisations.", "The onsets share the error of HSE06's gap. In our tests on 44 magnetic insulators of 3d metals, HSE06 missed the measured gap, mostly an edge of absorption, by 0.7 eV on average, and was usually too wide.", "The remaining notes are on the crystal's structure and ground state.", "In our tests on oxides, the gap in r²SCAN with a U missed measured ones by 0.5 eV on average, and was about as often too wide as too narrow.", "r²SCAN+U can choose the wrong magnetic order, or give one to a crystal that really has none."], "caution": "Some of these results are doubtful; see the notes after them.", "values": {"refractive_index_at_long_wavelengths": 2.2, "electronic_permittivity": 4.86, "refractive_index_at_589_nm": 2.43, "refractive_index_at_589_nm_by_polarisation": {"nearly perpendicular to the ab plane": 2.3, "at 8° from a": 2.45, "along b": 2.53}, "birefringence_at_long_wavelengths": 0.068, "birefringence_at_589_nm": 0.238, "abbe_number": null, "onset_of_direct_absorption_at_1_per_μm_eV": 2.15, "onset_above_band_gap_eV": 0.15, "onset_of_direct_absorption_at_10_per_μm_eV": 2.65, "direct_absorption_at_589_nm_per_μm": 0.61, "efficiency_of_an_ideal_solar_cell_0.5_μm_thick_by_direct_absorption_percent": 16.7}, "structure": {"cell": {"a": 5.695, "b": 5.674, "c": 9.721, "beta": 126.11}, "sites": [["Sr", "4e", 0.2533, 0.0246, 0.7488], ["Fe", "2a", 0, 0, 0], ["W", "2d", 0.5, 0, 0.5], ["O", "4e", 0.1982, 0.0058, 0.2584], ["O", "4e", 0.2718, 0.7102, 0.0318], ["O", "4e", 0.3219, 0.2367, 0.0298]], "relaxed_in": "r²SCAN+U (U = 2.5 eV on Fe and 3 eV on W)", "starting_structure": "a measured one from the Crystallography Open Database"}, "ground_state": {"method": "r²SCAN+U", "program": "dft", "energy_above_hull_meV_per_atom": 0, "magnetic_order": "antiferromagnetic"}, "notes_on_the_results": {"notes": ["Every transition is moved up by 0.37 eV, which makes the least direct gap 2.02 eV, as in HSE06. That is also its band gap, to within 0.02 eV.", "The transition across r²SCAN+U's least direct gap is forbidden or nearly so: its Kane energy 2|p|²/m is under 0.01 eV. The first transition at that point whose mean Kane energy is 1 eV or more lies 2.68 eV higher.", "Some polarisation reaches 1 per μm at 2.11 eV, and at 2.38 eV all of them do, a spread of 0.27 eV. The first polarisation lies along b and the last at 52° from a, 90° apart.", "Up to 9 eV, the mean ε₂, smoothed, has peaks of 2.4 at 2.8 eV, 1.7 at 4.0 eV and 7.0 at 5.5 eV.", "Light of 589 nm lies above the direct gap, so the index there is the real part of a complex one, which we haven't tested and which can change fast with the wavelength. The mean index rises by 0.1697 from 656 to 486 nm, for an Abbe number of 8.4, which doesn't count, since the crystal absorbs at or near those wavelengths.", "Sunlight (AM1.5G) offers 14.6 mA/cm² above the band gap of 2.00 eV, of which a film 500 nm thick on a mirror, with no reflection at its front, absorbs 10.7. With only the radiative loss of a perfect absorber with that gap, a film's efficiency would be 16.7%.", "The remaining notes are on the crystal's structure and ground state.", "The lowest calculated mixture of competing phases rests on the fitted energy of Fe, with which that metal's compounds are usually off by 0.1 eV for each of its atoms, and seldom by over 0.3. Alloys and other metal-rich compounds of Fe are left out in r²SCAN+U, and one of them might lower the mixture."]}, "run_times": {"this_property": ["HSE06 single point with band energies (40 atoms, 18 k-points, bands at 4 k-points, spin-polarised): 1.9 min on 32 vCPUs (AMD EPYC).", "PBEsol+U single point, 2 runs (40 atoms, 9 k-points, spin-polarised): 21 to 29 s each on 4 vCPUs (AMD EPYC).", "PBEsol+U search for the lowest filling of the orbitals (40 atoms, 9 k-points, spin-polarised, light settings): 2.4 min on 4 vCPUs (AMD EPYC).", "HSE06 single point with band energies (40 atoms, 18 k-points, bands at 4 k-points, spin-polarised): 9.8 min on 32 vCPUs (AMD EPYC).", "r²SCAN+U single point with independent-particle optics, 2 runs (40 atoms, 80 k-points, spin-polarised): 1.7 min (1 k-point for the optics, 135 empty bands) and 53 min (192 empty bands) on 16 vCPUs (AMD EPYC).", "Together these used 21 vCPU-hours."]}}